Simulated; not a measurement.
{"formula": "SiC", "space_group": "P3m1", "property": "refractive index and optical absorption", "method": {"name": "r²SCAN by independent particles, moved to HSE06's gap, without excitons, local fields, phonons or spin–orbit coupling", "program": "our DFT code", "known_error": "In our tests on 54 crystals with direct gaps over 1.2 eV, it missed the refractive index measured below the gap by 3% on average, while Abbe numbers were about a quarter too high, and absorption near the edge was often only half the measured."}, "notes": ["The onsets share the error of HSE06's gap. In our tests on 150 semiconductors to which it gave 1 to 4 eV, HSE06 missed the measured gap by 0.3 eV on average, and was up to about 1 eV too narrow in ionic ones.", "The remaining notes are on the crystal's structure and ground state.", "The gap in r²SCAN is typically 20 to 30% too narrow, by our tests."], "caution": "The crystal's structure or ground state is in some doubt; see the notes after the results.", "structure": {"cell": {"a": 3.078, "c": 67.986}, "sites": [["Si", "1a", 0, 0, 0], ["Si", "1a", 0, 0, 0.0741], ["Si", "1a", 0, 0, 0.1482], ["Si", "1a", 0, 0, 0.2963], ["Si", "1a", 0, 0, 0.3704], ["Si", "1a", 0, 0, 0.5185], ["Si", "1a", 0, 0, 0.5926], ["Si", "1a", 0, 0, 0.7408], ["Si", "1a", 0, 0, 0.8519], ["Si", "1b", "1/3", "2/3", 0.0371], ["Si", "1b", "1/3", "2/3", 0.1852], ["Si", "1b", "1/3", "2/3", 0.2593], ["Si", "1b", "1/3", "2/3", 0.4074], ["Si", "1b", "1/3", "2/3", 0.4815], ["Si", "1b", "1/3", "2/3", 0.6296], ["Si", "1b", "1/3", "2/3", 0.7037], ["Si", "1b", "1/3", "2/3", 0.7778], ["Si", "1b", "1/3", "2/3", 0.926], ["Si", "1c", "2/3", "1/3", 0.1111], ["Si", "1c", "2/3", "1/3", 0.2222], ["Si", "1c", "2/3", "1/3", 0.3333], ["Si", "1c", "2/3", "1/3", 0.4445], ["Si", "1c", "2/3", "1/3", 0.5556], ["Si", "1c", "2/3", "1/3", 0.6667], ["Si", "1c", "2/3", "1/3", 0.8148], ["Si", "1c", "2/3", "1/3", 0.8889], ["Si", "1c", "2/3", "1/3", 0.963], ["C", "1a", 0, 0, 0.0278], ["C", "1a", 0, 0, 0.1019], ["C", "1a", 0, 0, 0.176], ["C", "1a", 0, 0, 0.3241], ["C", "1a", 0, 0, 0.3982], ["C", "1a", 0, 0, 0.5463], ["C", "1a", 0, 0, 0.6204], ["C", "1a", 0, 0, 0.7686], ["C", "1a", 0, 0, 0.8797], ["C", "1b", "1/3", "2/3", 0.0649], ["C", "1b", "1/3", "2/3", 0.213], ["C", "1b", "1/3", "2/3", 0.2871], ["C", "1b", "1/3", "2/3", 0.4352], ["C", "1b", "1/3", "2/3", 0.5093], ["C", "1b", "1/3", "2/3", 0.6574], ["C", "1b", "1/3", "2/3", 0.7315], ["C", "1b", "1/3", "2/3", 0.8056], ["C", "1b", "1/3", "2/3", 0.9538], ["C", "1c", "2/3", "1/3", 0.139], ["C", "1c", "2/3", "1/3", 0.2501], ["C", "1c", "2/3", "1/3", 0.3612], ["C", "1c", "2/3", "1/3", 0.4723], ["C", "1c", "2/3", "1/3", 0.5834], ["C", "1c", "2/3", "1/3", 0.6945], ["C", "1c", "2/3", "1/3", 0.8426], ["C", "1c", "2/3", "1/3", 0.9167], ["C", "1c", "2/3", "1/3", 0.9908]], "relaxed_in": "r²SCAN", "starting_structure": "a calculated one from the Materials Project"}, "values": {"refractive_index_at_long_wavelengths": 2.5, "electronic_permittivity": 6.25, "refractive_index_at_589_nm": 2.57, "refractive_index_at_589_nm_by_polarisation": {"across c": 2.55, "along c": 2.6}, "birefringence_at_long_wavelengths": 0.036, "birefringence_at_589_nm": 0.043, "abbe_number": 31, "onset_of_direct_absorption_at_1_per_μm_eV": 4.65, "onset_above_band_gap_eV": 1.79, "onset_of_direct_absorption_at_10_per_μm_eV": 5.35, "direct_absorption_at_589_nm_per_μm": 0, "efficiency_of_an_ideal_solar_cell_0.5_μm_thick_by_direct_absorption_percent": 0.0}, "measured": ["Measured on SiC (3C, F-43m): electronic permittivity 6.52.", "Measured on SiC (3C, F-43m): electronic permittivity 6.52 (index squared extrapolated to zero photon energy, refractive index extrapolation).", "Measured on SiC (α): electronic permittivity 6.7 (from n squared).", "Measured on SiC (phase not stated): refractive index 2.65 (powder).", "Measured on SiC (hexagonal, P63mc): refractive index 2.65 (at 589 nm, in the basal plane, 298 K).", "Measured on SiC (6H, P63mc): refractive index 2.68 (at 620 nm, along c, 293 K).", "Measured on SiC (phase not stated): refractive index 2.7 (below the absorption edge).", "Measured on SiC (phase not stated): refractive index 2.647 (at 589 nm, in the basal plane).", "Measured on SiC (6H, P63mc): refractive index 2.6911 (at 589 nm, along c, prism).", "Measured on SiC (moissanite, P63mc): refractive index 2.67.", "Measured on SiC (moissanite, P63mc): refractive index 2.654 (single crystal, at 755 nm, along c).", "Measured on SiC (phase not stated): size of the birefringence 0.043 (visible).", "Measured on SiC (moissanite, P63mc): size of the birefringence 0.043 (synthetic).", "Measured on SiC (hexagonal (synthetic moissanite), P63mc): size of the birefringence 0.043 (single crystal, at 589 nm)."], "ground_state": {"method": "r²SCAN", "program": "our DFT code", "energy_above_hull_meV_per_atom": 0, "magnetic_order": "none"}, "notes_on_the_results": {"notes": ["Every transition is moved up by 0.58 eV, which makes the least direct gap 4.08 eV, as in HSE06. The band gap in HSE06 is 2.86 eV, and without phonons nothing is absorbed between the two.", "The transition across r²SCAN's least direct gap, at L, is forbidden or nearly so: its Kane energy 2|p|²/m is under 0.01 eV. The first transition at that point whose mean Kane energy is 1 eV or more lies 0.76 eV higher.", "Direct absorption that is under 1 per μm, but can still matter in a thick piece, begins at the least direct gap of 4.08 eV.", "The polarisations' onsets lie close together: their spread, from where one reaches 1 per μm to where all do, is 0.06 eV.", "Up to 11 eV, the mean ε₂, smoothed, has a peak of 17 at 8.1 eV.", "Sunlight (AM1.5G) offers 2.7 mA/cm² above the band gap of 2.86 eV, of which a film 500 nm thick on a mirror, with no reflection at its front, absorbs 0.0 by direct transitions. With only the radiative loss of a perfect absorber with that gap, a film's efficiency would be 0.0%. With so indirect a gap a real film also absorbs with a phonon's help, as silicon does, and could be far more efficient.", "The remaining notes are on the crystal's structure and ground state.", "Another structure of this formula is level with the crystal within the error of its estimate. The estimate rests on a stored DFT result in VASP's r²SCAN, shifted by a fit to the scale of our DFT code's r²SCAN. Only the shift depends on a structure that a learned potential relaxed."]}, "run_times": {"this_property": ["Our DFT code, HSE06 single point with band energies (54 atoms, 64 k-points, bands at 2 k-points): 1.9 min on 32 vCPUs (AMD EPYC).", "Our DFT code, r²SCAN single point with independent-particle optics, 2 runs (54 atoms, 81 k-points): 22 s (1 k-point for the optics, 77 empty bands) and 22 min (133 empty bands) on 16 vCPUs (AMD EPYC).", "Together these used 6.9 vCPU-hours."]}}